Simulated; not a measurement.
{"formula": "Ni3CuAl4", "space_group": "P4/mmm", "property": "plasma frequency and Fermi velocity", "method": {"name": "r²SCAN", "program": "The DFT code and BoltzTraP2 26.3.1", "known_error": "In our tests on 28 metals, its plasma frequencies missed the measured ones by 13% in the median and were mostly too high, most of all in the magnets Fe and FeSn, at 1.7 and 2.6 times the measured."}, "notes": ["BoltzTraP2 interpolated the bands from 1309 irreducible k-points. The sums over the Fermi surface are at 300 K, without spin–orbit coupling. The plasma frequency is Drude's, unscreened. All electrons are taken to have one mean free path λ, which isn't calculated. Correlations that make electrons heavier are left out."], "structure": {"cell": {"a": 2.883, "c": 11.552}, "sites": [["Ni", "1a", 0, 0, 0], ["Ni", "2g", 0, 0, 0.2466], ["Cu", "1b", 0, 0, 0.5], ["Al", "2h", 0.5, 0.5, 0.1225], ["Al", "2h", 0.5, 0.5, 0.3665]], "relaxed_in": "r²SCAN", "starting_structure": "a calculated one from the Alexandria database"}, "values": {"plasma_frequency_eV": 6.38, "rms_fermi_velocity_1e5_m_per_s": 7.61, "resistivity_times_mean_free_path_1e-16_ohm_m2": 9.42, "lowest_plasma_frequency_eV": 5.79, "highest_plasma_frequency_eV": 6.66, "resistivity_times_mean_free_path_along_best_axis_1e-16_ohm_m2": 8.76, "resistivity_times_mean_free_path_along_worst_axis_1e-16_ohm_m2": 11.1}, "ground_state": {"method": "r²SCAN", "program": "dft", "energy_above_hull_meV_per_atom": 11, "magnetic_order": "none"}, "notes_on_the_results": {"notes": ["The plasma frequency is 6.66 eV in the ab plane and 5.79 along c, with a root mean square of 6.38. On their own k-mesh, these sums have 0.32 states per eV and atom at the Fermi level.", "The resistivity times λ is 8.76 × 10⁻¹⁶ Ω m² in the ab plane and 11.1 along c, with a harmonic mean of 9.42."]}, "run_times": {"this_property": ["r²SCAN single point with band energies, 2 runs (8 atoms, 484 k-points): 13 s (bands at 90 k-points) and 16 s (bands at 207 k-points) on 4 vCPUs (AMD EPYC).", "r²SCAN single point with band energies, 5 runs (8 atoms, 484 k-points): from 8 s (bands at 507 k-points) to 16 s (bands at 1,309 k-points) on 16 vCPUs (AMD EPYC), summing to 54 s.", "BoltzTraP2, band interpolation and Boltzmann transport, 4 runs (8 atoms, 4 bands): from 9 s (90 irreducible k-points) to 17 s (1,309 irreducible k-points) on 4 vCPUs (AMD EPYC), summing to 45 s.", "Together these used 19 vCPU-minutes."]}}